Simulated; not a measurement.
{"formula": "C8H8NO9Pr", "space_group": "P-1", "property": "refractive index and optical absorption", "method": {"name": "r²SCAN+rVV10 by independent particles, moved to HSE06's gap, without excitons, local fields, phonons or spin–orbit coupling", "program": "our DFT code"}, "notes": ["Local fields would lower the index and the absorption most for light polarised perpendicular to its layers. In our tests on four layered semiconductors, that index less the one within the layers was 0.2 to 0.6 too high, so a large birefringence may be half the real one, and a small one many times too small or of the wrong sign. The 4f electrons of Pr are held in the core, so every transition from or to them is missing, and the real crystal can absorb light below these onsets.", "The onsets share the error of HSE06's gap. In our tests on six semiconductors with 4f electrons in the core, HSE06's gap was narrower than the measured one, mostly an edge of absorption, by 0.35 eV on average and by up to 0.6.", "Coordinates of k are in the reciprocal axes of the conventional cell.", "The remaining notes are on the crystal's structure and ground state.", "Pr is calculated as trivalent, with its 4f electrons held in the core, so their moment and levels are left out. Its PAW file is pslibrary's, regenerated with an added f projector that was set by agreement with VASP.", "Pr's filled 4f level can really lie above the anions' bands, and narrow the gap greatly.", "The gap in r²SCAN+rVV10 is usually too narrow, unless a real 4f level lies inside it."], "caution": "The crystal's structure or ground state is in some doubt; see the notes after the results.", "values": {"refractive_index_at_long_wavelengths": 1.77, "electronic_permittivity": 3.13, "refractive_index_at_589_nm": 1.82, "refractive_index_at_589_nm_by_polarisation": {"at 36° from a": 1.62, "at 27° from b": 1.87, "at 52° from c": 1.94}, "birefringence_at_long_wavelengths": 0.285, "birefringence_at_589_nm": 0.327, "abbe_number": 22, "onset_of_direct_absorption_at_1_per_μm_eV": 3.74, "onset_above_band_gap_eV": 0.1, "onset_of_direct_absorption_at_10_per_μm_eV": 3.82, "direct_absorption_at_589_nm_per_μm": 0, "efficiency_of_an_ideal_solar_cell_0.5_μm_thick_by_direct_absorption_percent": 0.4}, "structure": {"cell": {"a": 7.444, "b": 8.434, "c": 9.337, "alpha": 110.63, "beta": 103.9, "gamma": 100.37}, "sites": [["N", "2i", 0.1812, 0.4734, 0.3732], ["H", "2i", 0.0757, 0.3269, 0.9313], ["H", "2i", 0.059, 0.1601, 0.7806], ["H", "2i", 0.0118, 0.1335, 0.5266], ["H", "2i", 0.0983, 1.0941, -0.0007], ["H", "2i", 0.2319, 0.567, 0.334], ["H", "2i", 0.308, 0.1886, 0.0996], ["H", "2i", 0.315, 0.3819, 0.6954], ["H", "2i", 0.4109, 0.6078, 0.5856], ["Pr", "2i", 0.3471, 0.8475, 0.1085], ["C", "2i", 0.0119, 0.341, 0.2731], ["C", "2i", 0.0495, 0.785, 0.6652], ["C", "2i", 0.0616, 0.2308, 0.4833], ["C", "2i", 0.236, 0.9263, 0.7526], ["C", "2i", 0.2301, 0.37, 0.579], ["C", "2i", 0.2858, 0.4915, 0.5205], ["C", "2i", 0.4287, 0.4532, 0.0305], ["C", "2i", 0.4846, 0.905, 0.4952], ["O", "2i", 0.0098, 0.7907, 0.1462], ["O", "2i", 0.0707, 0.6588, 0.8606], ["O", "2i", 0.1988, 0.0932, 0.0871], ["O", "2i", 0.265, 0.0591, 0.7188], ["O", "2i", 0.2963, 0.5189, 0.0586], ["O", "2i", 0.3673, 0.9086, 0.8565], ["O", "2i", 0.3896, 0.7812, 0.358], ["O", "2i", 0.4584, 0.3175, 0.0461], ["O", "2i", 0.4444, 0.1111, 0.3768]], "relaxed_in": "r²SCAN+rVV10", "starting_structure": "a measured one from the Crystallography Open Database"}, "ground_state": {"method": "r²SCAN+rVV10", "program": "our DFT code", "energy_above_hull_meV_per_atom": 119, "magnetic_order_without_4f_moments": "none"}, "notes_on_the_results": {"notes": ["Every transition is moved up by 0.79 eV, which makes the least direct gap 3.74 eV, as in HSE06. The band gap in HSE06 is 3.63 eV, and without phonons nothing is absorbed between the two.", "The transition across r²SCAN+rVV10's least direct gap, at a point near k = (0.1, 0.36, −0.45), is weak: its Kane energy 2|p|²/m is 0.16 eV, as a mean over polarisations. The first transition at that point whose mean Kane energy is 1 eV or more lies 1.65 eV higher. But absorption is strong just above that gap, so the transition across the least direct gap doesn't describe the edge.", "Some polarisation reaches 1 per μm at 3.74 eV, and at 4.54 eV all of them do, a spread of 0.81 eV. The first polarisation lies at 47° from a and the last at 32° from c, 84° apart.", "Up to 11 eV, the mean ε₂, smoothed, has 5 peaks, of which the lowest in energy and the most prominent are 1.5 at 4.3 eV, 3.0 at 5.5 eV, 2.4 at 6.5 eV and 2.4 at 8.9 eV.", "The remaining notes are on the crystal's structure and ground state.", "The crystal's relaxation moved far from the starting structure."], "on_the_method": {"known_error": "We have no test with 4f electrons held in the core, and in our tests on 54 other crystals with direct gaps over 1.2 eV, it missed the refractive index measured below the gap by 3% on average."}}, "run_times": {"this_property": ["Our DFT code, HSE06 single point with band energies (54 atoms, 3×3×3 k-mesh, bands at 8 k-points): 5.8 min on 32 vCPUs (AMD EPYC).", "Our DFT code, r²SCAN+rVV10 single point with independent-particle optics, 2 runs (54 atoms, 36 k-points): 38 s (1 k-point for the optics, 85 empty bands) and 7.7 min (137 empty bands) on 16 vCPUs (AMD EPYC).", "Together these used 5.3 vCPU-hours."]}}